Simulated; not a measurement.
{"formula": "Y2AlSn2", "space_group": "P4/mbm", "property": "optical response and colour of a metal", "method": {"name": "r²SCAN", "program": "dft", "known_error": "In our tests on 21 metals, its reflectance near 633 nm missed the measured one by 4 percentage points in the median, but by 19 to 28 in copper, TiN and AuAl₂, and in an earlier test by 38 in VN."}, "notes": ["The spectrum is that of independent particles, without local fields or spin–orbit coupling. The free electrons' damping isn't calculated, but taken as 0.1 eV. The transitions between bands are smeared by 0.1 eV, and their lifetimes, which would smooth peaks and dips, are left out.", "A reflectance is a flat surface's at normal incidence, and the colour is that of its mirror reflection in daylight. They and ε are means over polarisations. The film is free-standing and has that mean ε, and the sunlight is AM1.5G. The sphere is far smaller than the wavelength, and a value for a range is a mean over photon energy.", "The lowest plasmon is taken as the first energy at which ε₁ rises through zero with an ε₂ under 2, or under 5 if that zero is sharp. The strongest peak of energy loss can lie far higher. Over 8 eV ε₁ often grazes zero, so the plasmon can be many eV wide, and another zero could have counted. Its energy hasn't been tested against measurement."], "caution": "The crystal's structure or ground state is in some doubt; see the notes after the results.", "structure": {"cell": {"a": 7.421, "c": 4.569}, "sites": [["Y", "4g", 0.1732, 0.6732, 0], ["Al", "2b", 0, 0, 0.5], ["Sn", "4h", 0.3636, 0.8636, 0.5]], "relaxed_in": "r²SCAN", "starting_structure": "a calculated one from the Alexandria database"}, "values": {"unscreened_plasma_energy_of_free_electrons_eV": 3.26, "polarisation_of_plasmon_and_onset": "none, as they are those of the mean ε", "lowest_plasmon_eV": 14.02, "interband_onset_eV": null, "reflectance_percent": {"450 nm": 59, "550 nm": 55, "633 nm": 55, "650 nm": 55}, "permittivity_at_633_nm": {"ε1": 5.3, "ε2": 25}, "interband_ε2": {"0.5 eV": 48, "0.75 eV": 34, "1 eV": 23, "1.25 eV": 21, "1.5 eV": 30, "2 eV": 25, "3 eV": 15, "5 eV": 7.1}, "colour_CIELAB": {"L*": 79, "a*": 1, "b*": -2, "C*": 3}, "sunlight_absorbed_by_an_opaque_piece_percent": 44, "daylight_through_a_10_nm_film_percent": 17, "width_of_hyperbolic_range_eV": 0.0, "absorption_of_a_small_sphere_in_water_um2_per_um3": {"400 to 700 nm": 12, "700 to 1350 nm": 4.5}, "mean_interband_ε2_from_800_to_2500_nm": 29}, "ground_state": {"method": "r²SCAN", "program": "dft", "energy_above_hull_meV_per_atom": 104, "magnetic_order": "none"}, "notes_on_the_results": {"notes": ["The free electrons' plasma energy is 3.26 eV (3.2 across c and 3.3 along c). The mean ε₁ first rises through zero at 0.89 eV, but with an ε₂ of 29 that is too damped to count as a plasmon. The lowest zero that is sharp, or has little loss, is the plasmon at 14.02 eV.", "Up to 8 eV, the mean ε₂ of the transitions between bands has a local peak of 30 at 1.5 eV. It is already over 1 at 0.3 eV, the lowest energy that is looked at, so no onset is given. A clear window, in which it stays under 1 just above the plasmon, is looked for only where the plasmon lies under 5 eV.", "At 633 nm, by axis, ε is 9.1 + 29i across c and −2.3 + 19i along c.", "The absorption of a small sphere of it in water has no strong, clear peak between 0.5 and 5 eV, but rises to 77 μm² per μm³ by 5 eV. The sphere's plasmon needs ε₁ near −3.5 and a small ε₂.", "From 2.41 eV to 4.33 eV, ε₁ is negative for one polarisation and positive for another, and that is the widest of several such stretches. But to count as hyperbolic it has to be larger in size than ε₂ in both, and no such range is 0.05 eV wide. Within that stretch it comes nearest at 3.40 eV, where ε is −7.9 + 13i across c and 3.9 + 11i along c.", "The remaining notes are on the crystal's structure and ground state.", "Another structure of this formula, one built by analogy with a form of Y₂AlSi₂, in space group Immm, lies 40 meV per atom below the crystal."]}, "run_times": {"this_property": ["r²SCAN single point with independent-particle optics (10 atoms, 250 k-points, 144 bands, k·p interpolation between the k-points): 2.7 min on 4 vCPUs (Intel Xeon)."]}}